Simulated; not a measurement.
{"formula": "MgZn3Se4", "space_group": "I-42m", "property": "dielectric response", "method": {"name": "r²SCAN perturbation theory, at 0 K", "program": "dft", "known_error": "In our tests against measurements, in r²SCAN, electronic permittivities of main-group and closed-shell compounds were typically 4% too high (65 crystals), and static ones under 20 were 4% off (85, mostly measured at room temperature)."}, "notes": ["The indices and the reflectance, at normal incidence, hold well below the gap and above the vibrations, and the polarisability is by Clausius and Mossotti's relation.", "Tensors have x along a and y in the plane of a and b, and a Born tensor is that of the atom at its site's listed position, with a row for each direction of the field. An element's sites are numbered in the structure's order.", "The listed frequencies are harmonic, at Γ and transverse, with each degenerate set given once. Stability away from Γ wasn't calculated.", "The static permittivity is for a cell that keeps its shape, so it leaves out any part from a piezoelectric strain.", "The remaining notes are on the crystal's structure and ground state.", "The gap in r²SCAN is typically 20 to 30% too narrow, by our tests."], "caution": "Some of these results are doubtful; see the notes after them.", "structure": {"cell": {"a": 5.739, "c": 11.465}, "sites": [["Mg", "2a", 0, 0, 0], ["Zn", "2b", 0, 0, 0.5], ["Zn", "4d", 0, 0.5, 0.25], ["Se", "8i", 0.2422, 0.2422, 0.3718]], "relaxed_in": "r²SCAN", "starting_structure": "a calculated one from the Alexandria database"}, "values": {"static_permittivity": 8.72, "electronic_permittivity": 5.77, "ionic_permittivity": 2.95, "refractive_index": 2.4, "principal_refractive_indices": [2.402, 2.402, 2.402], "birefringence": 0.0, "reflectance_below_the_gap": 0.17, "electronic_polarisability_Å3_per_formula_unit": 27.7, "static_permittivity_tensor": [[8.74, 0, 0], [0, 8.74, 0], [0, 0, 8.7]], "electronic_permittivity_tensor": [[5.77, 0, 0], [0, 5.77, 0], [0, 0, 5.77]], "born_charges_e": [{"site": "Mg", "mean": 1.93, "tensor": [[1.91, 0, 0], [0, 1.91, 0], [0, 0, 1.95]]}, {"site": "Zn1", "mean": 2.04, "tensor": [[1.9, 0, 0], [0, 1.9, 0], [0, 0, 2.3]]}, {"site": "Zn2", "mean": 2.05, "tensor": [[2.13, 0.13, 0], [-0.13, 2.13, 0], [0, 0, 1.9]]}, {"site": "Se", "mean": -2.02, "tensor": [[-2.02, 0.13, 0.08], [0.13, -2.02, 0.08], [0.05, 0.05, -2.01]]}], "infrared_active_frequencies_cm-1": [74, 95, 98, 185, 198, 199, 206, 213, 288, 295], "permittivity_that_each_adds": [0.01, 0.03, 0.02, 0.09, 0.45, 1.39, 0.03, 0.31, 0.44, 0.19], "other_optical_frequencies_cm-1": [82, 173, 176, 190, 211], "highest_polar_longitudinal_frequency_cm-1": 315}, "ground_state": {"method": "r²SCAN", "program": "dft", "energy_above_hull_meV_per_atom": 11, "magnetic_order": "none"}, "notes_on_the_results": {"notes": ["The k-mesh may be coarse for the vibrations. It wasn't refined further, since a small error in their forces would change the static permittivity by under 4%.", "Of the 2.95 that the ions add to the mean permittivity, 1.39 comes from the vibration at 199 cm⁻¹ (kinetic energy 51% Se and 49% Zn), 0.45 from that at 198 cm⁻¹ (76% Zn and 24% Se) and 0.44 from that at 288 cm⁻¹ (82% Mg and 18% Se). The polar vibrations' mean frequency, weighted by what each adds and taken over inverse squares, is 212 cm⁻¹. That leaves out those under 185 cm⁻¹, which together add only 0.06.", "The lowest optical vibration's kinetic energy is 51% Zn and 44% Se, and the highest one's 79% Mg and 19% Se."]}, "run_times": {"this_property": ["r²SCAN DFPT Γ-point phonons, permittivity and Born charges with their ground state (8 atoms, 75 k-points, 144-point k-mesh for the field's response in a reduced basis): 2.4 min on 16 vCPUs (AMD EPYC)."]}}